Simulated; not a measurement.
{"formula": "Ba6PdAs2N", "space_group": "P2_1/c", "property": "electric field gradients and quadrupole couplings", "method": {"name": "r²SCAN+rVV10", "program": "dft", "known_error": "In our tests on 74 crystals, none a known magnet or with a U, 83 quadrupole couplings lay typically 10% from the measured ones, but small ones can be far off, and in four salts with nearly degenerate d orbitals Fe's Mössbauer splittings were mostly 1.6 to 3 times too large."}, "notes": ["The gradients are for atoms at rest. Vzz is the tensor's principal value of largest size. A coupling is the size of eQVzz/h, for the isotope's tabulated quadrupole moment Q (Stone, IAEA, INDC(NDS)-0833, 2021). A site's number counts its element's sites in the structure's order.", "The gradients are those of the magnetic state, whose order, uneven filling of the orbitals or slight distortion can give a site a gradient or an asymmetry that the structure's symmetry forbids. Where it makes a site's atoms differ, the largest is given. An NQR line leaves out the hyperfine field of that order, which would split it."], "caution": "Some of these results are doubtful; see the notes after them.", "values": {"sites": {"Ba1": {"Vzz_1e21_V_per_m2": -14.1, "asymmetry": 0.28, "isotope": "137Ba", "quadrupole_coupling_size_MHz": 80.4, "highest_NQR_line_MHz": 40.7}, "Ba2": {"Vzz_1e21_V_per_m2": -14.1, "asymmetry": 0.47, "isotope": "137Ba", "quadrupole_coupling_size_MHz": 80.2, "highest_NQR_line_MHz": 41.5}, "Ba3": {"Vzz_1e21_V_per_m2": 13.6, "asymmetry": 0.59, "isotope": "137Ba", "quadrupole_coupling_size_MHz": 77.9, "highest_NQR_line_MHz": 41.2}, "Pd": {"Vzz_1e21_V_per_m2": null}, "As": {"Vzz_1e21_V_per_m2": -3.73, "asymmetry": 0.47, "Vzz_axis": "towards a neighbouring Ba", "isotope": "75As", "quadrupole_coupling_size_MHz": 28.1, "highest_NQR_line_MHz": 14.5}, "N": {"Vzz_1e21_V_per_m2": 1.17, "asymmetry": 0.69, "isotope": "14N", "quadrupole_coupling_size_MHz": 0.578, "highest_NQR_line_MHz": 0.533}}}, "structure": {"cell": {"a": 7.555, "b": 8.401, "c": 13.143, "beta": 124.44}, "sites": [["Ba", "4e", 0.1415, 0.1718, 0.44], ["Ba", "4e", 0.2735, 0.7042, 0.4378], ["Ba", "4e", 0.3952, 0.0486, 0.2683], ["Pd", "2a", 0, 0, 0], ["As", "4e", 0.2093, 0.0915, 0.7499], ["N", "2d", 0.5, 0, 0.5]], "relaxed_in": "r²SCAN+rVV10", "starting_structure": "a calculated one from the Alexandria database"}, "ground_state": {"method": "r²SCAN+rVV10", "program": "dft", "energy_above_hull_meV_per_atom": 71, "magnetic_order": "ferromagnetic"}, "notes_on_the_results": {"notes": ["In 10²¹ V/m², Vzz comes out as −5.71 (asymmetry 0.32) at Pd. That isn't given as a value, since it's what is left of large parts that cancel, on which our codes have disagreed.", "By Löwdin's projections, As's p orbital along the axis of Vzz holds 1.33 electrons, and the two across it 1.33 each on average. These counts move charge from anions to cations, so they compare only between sites with like neighbours, and to about 0.03 electron. In our tests an imbalance of under 0.2 electron followed the gradient poorly.", "At Ba1, Ba2, Ba3 and N, a coarser mesh of k-points may change the gradient by up to a quarter, or by 0.04 × 10²¹ V/m² where it is small.", "The remaining notes are on the crystal's structure and ground state.", "DFT often gives a metal weak moments that the real one lacks, so this one's may not be real.", "The ground state's bands, in r²SCAN+rVV10, touch or overlap only slightly, and that functional can close a real gap."]}, "run_times": {"this_property": ["r²SCAN+rVV10 single point with electric field gradients, 2 runs (20 atoms, spin-polarised): 65 s (140 k-points) and 4.7 min (280 k-points) on 16 vCPUs.", "r²SCAN+rVV10 single point (20 atoms, 140 k-points, spin-polarised): 3.9 min on 16 vCPUs (Intel Xeon).", "Together these used 2.6 vCPU-hours."]}}